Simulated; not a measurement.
{"film": "amorphous In–Ga–Zn oxide (In:Ga:Zn = 1:2:1)", "defect": "one added H", "method": "Plane-wave PAW DFT in VASP 6.6.1, with the potentials In_d, Ga_d_GW, Zn, O and H, at 450 eV, in a periodic amorphous cell of about 72 metal atoms, made self-consistent at the one k-point (¼, ¼, ¼). Each run begins with a rough one in PBEsol, which in a charged cell gives a BRMIX warning, as it starts from neutral atoms. Every run is a single point at a structure that r²SCAN relaxed in our DFT code, in a cell that a learned potential had quenched. A defect's structure is a minimum from a search about one site. It needn't be the lowest there, nor its charge the stable one. The cell has one defect for about 100 O, and a uniform background cancels any charge. Its O are matched to the perfect film's by the least movement, which also names any vacant site, and a distance from the defect is from the nearest of that site and its H. The O K edge is the absorption of X-rays by one O's 1s electron, in the dipole approximation, as the mean of three polarisations. The cell is made self-consistent, without spin, with a whole 1s electron or half of one taken from that O and from the cell, in the meta-GGA r²SCAN or LAK. With that density held, the empty levels are found at four special k-points. A line's energy is its level, plus the cost in total energy of the whole hole in the same functional, plus one constant for each method, which puts crystalline ZnO's highest peak at 537.6 eV, the median of seven published spectra, which span 1.1 eV. Lines are Gaussians, 1 eV wide at half height, and there are no vibrations or excitations of a second electron. Everything is for 528 to 548 eV. The edge is where the cross-section first reaches 0.25 Mb, the mean energy is weighted by it, and a peak is a maximum that stands out by 3% of the highest. An initial-state shift is the depth of r²SCAN's 1s level with no hole, less the mean in the perfect cell. For that, the levels of the half of the atoms that lie furthest from the defect are aligned with the perfect cell's. The O is the hydroxyl's, or at a vacancy the one within 4 Å whose level the vacancy changes most, up or down. It's compared with the O at the same site of the perfect film. A film's spectrum would be the mean over all its O. The initial-state shifts aren't corrected for the charged defect's periodic images or background. In, Ga and Zn count as bonded to O within 2.65, 2.35 and 2.5 Å, and to H within 2.45, 2.2 and 2.25, and H to O within 1.3.", "film's_making": "The film is modelled by 8 cubic, periodic and stoichiometric cells of 171 atoms, with no surface and no hydrogen of their own. A learned potential cooled each from a melt, at 10 K/ps from 1,900 to 700 K, at no pressure. r²SCAN relaxed the cells to zero pressure, though a cube keeps a shear stress of about 1 GPa, and aged them: it put a vacancy (neutral, and +2) or a proton at each O, or a hydride beside each metal atom, relaxed, undid that and relaxed again, and kept any form that was over 0.04 eV lower with no O–O or metal–metal bond. A wider search can still find lower ones. A sputtered or ALD film isn't made so, and its structure may differ.", "known_errors": "At three sites in r²SCAN with a whole hole, a 3×3×3 mesh in place of the four k-points changed the cross-section by 1% on average, and moved the edge and peaks by at most 0.1 eV, though a faint peak can come or go. No larger cell was tried, and no second code has repeated a spectrum.", "lab_check": "Six measured peaks of crystalline β-Ga₂O₃, In₂O₃ and Mg(OH)₂ were compared with our nearest ones. On the scale that we had fixed beforehand, from the highest peaks of ZnO and MgO, r²SCAN's with a whole hole were 1.0 eV off on average, or 30% of the peaks' spacing, which misses our bar of 15%. That matched different peaks of MgO, so after seeing the spectra we set the scale here on ZnO alone. On it the miss is 0.5 eV (15%) with a whole hole in either functional, which is no fresh test. Half a hole does as well on the oxides, but gives no separate first peak in the hydroxide. The heights weren't checked, and we found no measured spectrum of a film like these or of a defect.", "series": "O K edges: added H atoms in amorphous In–Ga–Zn oxide (In:Ga:Zn = 1:2:1)", "cell": {"name": "cell 6, site 110", "atoms_with_no_defect": "In18 Ga36 Zn18 O99", "side_Å": 13.02, "film's_density_g/cm³": 5.66}, "charge": "+1", "hydrogen_is": "a hydroxyl", "atoms_within_4_Å_of_the_defect_or_described_below,_by_their_numbers_in_this_cell,_xyz_in_Å": "H 171: 0.00 0.00 0.00; O 132: 0.86 0.42 -0.14; O 110: -1.57 -0.34 1.27; Ga 47: 1.12 1.29 -1.77; Zn 61: -2.24 1.13 0.04; Zn 56: 2.31 -0.27 1.09; In 5: -0.51 0.79 2.67; O 79: -1.97 0.90 -1.83; O 93: 1.17 -1.61 2.04; O 81: -1.28 2.38 1.29; Ga 30: 0.60 -2.84 0.75; O 113: 1.65 -2.44 -0.72; O 92: 0.84 -0.14 -2.95; Ga 40: 0.91 -1.87 -2.29; O 148: 1.62 1.17 2.57; O 112: -1.26 -2.99 0.33; O 105: 0.10 2.79 -1.73; O 142: -0.91 -2.14 -2.37; Ga 41: -2.50 -1.93 1.25; Zn 59: -2.12 -0.72 -2.89; O 152: 3.80 -0.57 -0.05; O 77: 1.69 3.48 0.47; O 107: 2.89 1.70 -1.99; In 7: -0.43 3.94 0.10", "O": "atom 132", "is": "a hydroxyl's O", "neighbours_(and_how_many_O_each_metal_has)": "Ga at 1.87 Å (4 O), Zn at 2.02 Å (4 O); H at 0.970 Å", "from_the_defect_Å": 0.97, "in_the_perfect_film": "Ga at 1.83 Å (4 O), Zn at 1.90 Å (4 O), In at 2.13 Å (5 O)", "moved_from_there_Å": 0.17, "initial-state_shift_in_r²SCAN_eV": 0.72, "of_which_the_change_from_the_perfect_film_eV": 1.04, "absorption_in_the_perfect_film": {"cross-section_in_Mb_at_every_0.5_eV_from_528_eV": {"r²SCAN, whole hole": "0.00 0.00 0.00 0.00 0.00 0.01 0.03 0.12 0.27 0.40 0.46 0.48 0.60 0.70 0.75 0.82 0.98 1.15 1.33 1.35 1.14 0.87 0.63 0.49 0.44 0.41 0.38 0.33 0.31 0.32 0.34 0.33 0.33 0.33 0.33 0.34 0.36 0.38 0.38 0.38 0.36", "r²SCAN, half a hole": "0.00 0.00 0.00 0.00 0.00 0.02 0.08 0.19 0.28 0.32 0.33 0.41 0.55 0.62 0.63 0.70 0.78 0.90 1.37 1.81 1.64 1.26 0.97 0.77 0.67 0.60 0.51 0.45 0.42 0.42 0.40 0.39 0.40 0.41 0.41 0.42 0.43 0.44 0.44 0.42 0.40", "LAK, whole hole": "0.00 0.00 0.00 0.00 0.00 0.01 0.04 0.13 0.27 0.39 0.44 0.47 0.59 0.68 0.75 0.83 0.98 1.14 1.30 1.30 1.08 0.83 0.60 0.47 0.42 0.39 0.36 0.32 0.30 0.32 0.33 0.32 0.32 0.33 0.32 0.33 0.36 0.37 0.37 0.36 0.35"}, "peaks_in_eV_(and_Mb)": {"r²SCAN, whole hole": "537.3 (1.38)", "r²SCAN, half a hole": "537.6 (1.82)", "LAK, whole hole": "537.2 (1.34)"}, "edge_eV": {"r²SCAN, whole hole": 531.95, "r²SCAN, half a hole": 531.83, "LAK, whole hole": 531.92}, "mean_energy_eV": {"r²SCAN, whole hole": 538.66, "r²SCAN, half a hole": 539.08, "LAK, whole hole": 538.63}}, "absorption_with_the_defect": {"cross-section_in_Mb_at_every_0.5_eV_from_528_eV": {"r²SCAN, whole hole": "0.00 0.00 0.00 0.00 0.00 0.00 0.00 0.00 0.01 0.03 0.08 0.18 0.33 0.51 0.72 0.92 1.13 1.09 0.89 0.88 1.04 1.23 1.37 1.27 1.05 0.83 0.68 0.56 0.47 0.43 0.39 0.40 0.40 0.40 0.37 0.34 0.34 0.33 0.32 0.35 0.42", "r²SCAN, half a hole": "0.00 0.00 0.00 0.00 0.00 0.00 0.00 0.00 0.01 0.04 0.10 0.16 0.21 0.25 0.35 0.52 0.70 0.78 0.76 0.80 0.89 1.10 1.42 1.61 1.49 1.28 1.13 0.91 0.75 0.64 0.60 0.60 0.58 0.52 0.46 0.46 0.42 0.39 0.39 0.45 0.52", "LAK, whole hole": "0.00 0.00 0.00 0.00 0.00 0.00 0.00 0.00 0.01 0.03 0.08 0.18 0.34 0.55 0.77 0.88 1.05 1.07 0.90 0.87 1.01 1.18 1.33 1.27 1.06 0.84 0.67 0.55 0.46 0.41 0.38 0.38 0.40 0.39 0.37 0.34 0.33 0.33 0.31 0.33 0.40"}, "peaks_in_eV_(and_Mb)": {"r²SCAN, whole hole": "536.2 (1.16), 539.0 (1.37)", "r²SCAN, half a hole": "539.5 (1.61)", "LAK, whole hole": "536.2 (1.09), 539.1 (1.34)"}, "edge_eV": {"r²SCAN, whole hole": 533.74, "r²SCAN, half a hole": 534.51, "LAK, whole hole": 533.73}, "mean_energy_eV": {"r²SCAN, whole hole": 539.53, "r²SCAN, half a hole": 540.41, "LAK, whole hole": 539.5}}, "change_from_the_perfect_film_eV": {"edge": {"r²SCAN, whole hole": 1.79, "r²SCAN, half a hole": 2.68, "LAK, whole hole": 1.81}, "mean energy": {"r²SCAN, whole hole": 0.87, "r²SCAN, half a hole": 1.34, "LAK, whole hole": 0.87}}, "run_times": ["r²SCAN ground state, with core levels and field gradients, in VASP, 2 runs (171 to 172 atoms): 586 to 1,251 s each on 16 vCPUs (AMD EPYC).", "r²SCAN single point with a core hole, and its absorption at that density, in VASP, 2 runs (171 to 172 atoms): 1,929 to 2,850 s each on 16 vCPUs (Intel Xeon).", "r²SCAN single point with half a core hole, and its absorption at that density, in VASP, 2 runs (171 to 172 atoms): 2,160 to 3,081 s each on 16 vCPUs (AMD EPYC, Intel Xeon).", "LAK single point with a core hole, and its absorption at that density, in VASP, 2 runs (171 to 172 atoms): 3,072 to 3,503 s each on 16 vCPUs (AMD EPYC, Intel Xeon).", "LAK ground state, with core levels and field gradients, in VASP, 2 runs (171 to 172 atoms): 949 to 1,045 s each on 16 vCPUs (AMD EPYC, Intel Xeon)."]}